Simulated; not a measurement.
{"formula": "NaAlSiS4", "space_group": "Cmcm", "property": "refractive index and optical absorption", "method": {"name": "r²SCAN by independent particles, moved to HSE06's gap, without excitons, local fields, phonons or spin–orbit coupling", "program": "dft", "known_error": "In our tests on 54 crystals with direct gaps over 1.2 eV, it missed the refractive index measured below the gap by 3% on average, while Abbe numbers were about a quarter too high, and absorption near the edge was often only half the measured."}, "notes": ["The onsets share the error of HSE06's gap. In our tests on 150 semiconductors to which it gave 1 to 4 eV, HSE06 missed the measured gap by 0.3 eV on average, and was up to about 1 eV too narrow in ionic ones.", "The remaining notes are on the crystal's structure and ground state.", "The gap in r²SCAN is typically 20 to 30% too narrow, by our tests."], "caution": "The crystal's structure or ground state is in some doubt; see the notes after the results.", "structure": {"cell": {"a": 7.752, "b": 11.313, "c": 7.083}, "sites": [["Na", "4a", 0, 0, 0], ["Al", "4c", 0, 0.3714, 0.25], ["Si", "4c", 0, 0.6322, 0.25], ["S", "8f", 0, 0.2538, 0.5099], ["S", "8g", 0.2104, 0.51, 0.25]], "relaxed_in": "r²SCAN", "starting_structure": "a calculated one from the Alexandria database"}, "values": {"refractive_index_at_long_wavelengths": 2.06, "electronic_permittivity": 4.23, "refractive_index_at_589_nm": 2.11, "refractive_index_at_589_nm_by_polarisation": {"along a": 2.05, "along b": 2.15, "along c": 2.15}, "birefringence_at_long_wavelengths": 0.099, "birefringence_at_589_nm": 0.107, "abbe_number": 26, "onset_of_direct_absorption_at_1_per_μm_eV": 4.25, "onset_above_band_gap_eV": 0.79, "onset_of_direct_absorption_at_10_per_μm_eV": 5.11, "direct_absorption_at_589_nm_per_μm": 0, "efficiency_of_an_ideal_solar_cell_0.5_μm_thick_by_direct_absorption_percent": 0.0}, "ground_state": {"method": "r²SCAN", "program": "dft", "energy_above_hull_meV_per_atom": 44, "magnetic_order": "none"}, "notes_on_the_results": {"notes": ["Every transition is moved up by 0.60 eV, which makes the least direct gap 3.47 eV, as in HSE06. That is also its band gap, to within 0.02 eV.", "The transition across r²SCAN's least direct gap, at Γ, is forbidden or nearly so: its Kane energy 2|p|²/m is under 0.01 eV. The first transition at that point whose mean Kane energy is 1 eV or more lies 1.46 eV higher.", "Direct absorption that is under 1 per μm, but can still matter in a thick piece, begins at the least direct gap of 3.47 eV.", "Some polarisation reaches 1 per μm at 4.05 eV, and at 4.80 eV all of them do, a spread of 0.75 eV. By axis, it is first reached at 4.28 eV along a, 4.80 eV along b and 4.05 eV along c.", "Up to 10 eV, the mean ε₂, smoothed by 0.1 eV, has a peak of 9.0 at 7.8 eV.", "The remaining notes are on the crystal's structure and ground state.", "The crystal lies 44 meV per atom above another structure of this formula, one from our own calculations in space group P4/nbm."]}, "run_times": {"this_property": ["HSE06 single point with band energies (14 atoms, 36 k-points, bands at 3 k-points): 18 s on 16 vCPUs (Intel Xeon).", "r²SCAN single point with independent-particle optics (14 atoms, 60 k-points, 30-point k-mesh for the optics, 99 bands, k·p interpolation between the k-points): 86 s on 4 vCPUs (Intel Xeon).", "r²SCAN single point with independent-particle optics (14 atoms, 60 k-points, 1 k-point for the optics, 27 empty bands): 19 s on 4 vCPUs (Intel Xeon).", "Together these used 12 vCPU-minutes."]}}